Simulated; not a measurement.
{"formula": "Ho2RuB6", "space_group": "Pbam", "property": "Bader charges", "method": {"name": "r²SCAN, with Bader's analysis of the density", "program": "our DFT code", "known_error": "In our tests on ten compounds of lanthanides with 4f in the core, our DFT code's charge on the lanthanide was 0.03 to 0.08 e higher than VASP's, and no other element's differed by more."}, "notes": ["Sites are numbered by element in the order of the structure's list, and are given only where an element's atoms differ by 0.05 e or more.", "A Bader charge is not an oxidation state: in a salt it's usually smaller, and in an alloy it also counts how the atoms share the space.", "Our own script averages the atoms' charges, and gives any maximum of the density on a bond between two like atoms of a non-metal or metalloid to those atoms.", "Electrons between the atoms, as in an electride, count as an atom's unless the density has a maximum there.", "The remaining notes are on the crystal's structure and ground state.", "Ho is calculated as trivalent, with its 4f electrons held in the core, so their moment and levels are left out. Its PAW file is pslibrary's, regenerated with an added f projector that was set by agreement with VASP."], "values": {"mean_charges_e": {"Ho": 1.66, "Ru": -0.01, "B": -0.55}, "charges_of_unlike_sites_e": {"Ho1": 1.58, "Ho2": 1.74, "B1": -0.52, "B2": -0.46, "B3": -0.81, "B4": -0.48, "B5": -0.52, "B6": -0.51}, "mean_basin_volumes_Å3": {"Ho": 13.1, "Ru": 14.6, "B": 9.0}}, "structure": {"cell": {"a": 9.098, "b": 11.461, "c": 3.64}, "sites": [["Ho", "4g", 0.0562, 0.1272, 0], ["Ho", "4g", 0.1777, 0.4141, 0], ["Ru", "4g", 0.1378, 0.6789, 0], ["B", "4h", 0.0166, 0.2872, 0.5], ["B", "4h", 0.0537, 0.5672, 0.5], ["B", "4h", 0.1104, 0.9695, 0.5], ["B", "4h", 0.132, 0.8147, 0.5], ["B", "4h", 0.2093, 0.2336, 0.5], ["B", "4h", 0.2476, 0.58, 0.5]], "relaxed_in": "r²SCAN", "starting_structure": "a calculated one from the Materials Project"}, "ground_state": {"method": "r²SCAN", "program": "our DFT code", "energy_above_hull_meV_per_atom": 0, "magnetic_order_without_4f_moments": "none"}, "run_times": {"this_property": ["Our DFT code, r²SCAN single point with Bader charges (36 atoms, 240 k-points): 43 s on 16 vCPUs (AMD EPYC)."]}}